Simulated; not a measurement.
{"formula": "Ba3Sb2O", "space_group": "Pbam", "property": "point defect", "of": {"defect": "F on O's site"}, "method": {"name": "r²SCAN+rVV10 supercell at one k-point, searched from several starting structures in PBEsol, relaxed in VASP, given its energies by single points in our DFT code, corrected for its size, and set against HSE06's band edges", "program": "VASP 6.6.1 for the supercells' structures, with our DFT code for their energies, our DFT code for the band edges and the permittivity, and pydefect 0.10.1 for the correction", "known_error": "Twenty donors' levels were 0.15 eV from measured ones on average, but the seven deeper than 0.1 eV were 0.4 off and the worst 1.4; formation energies were 0.5 eV off for Schottky and Frenkel pairs, nearly all in halides, and a like calculation of neutral oxygen vacancies was 0.8 eV off. All those tests but the oxygen vacancies' had VASP's energies for the supercells, and not our DFT code's. The cells weren't relaxed again in our DFT code, which would usually change the energies only slightly."}, "notes": ["Charges from +1 to −1 were calculated, in a supercell of 48 atoms whose images lie 10.2 Å apart. There, at one mean-value k-point, away from Γ, VASP relaxed ten defect structures with PBEsol, and then, with r²SCAN+rVV10, the best at each charge that the defect held. A relaxation stops, often at its first step in the second functional, once it is predicted to gain under 4 meV more in the first or 8 meV in the second, and that gain is counted. One that runs out of steps may have up to 50 meV left. The size correction (after Kumagai and Oba) uses a static permittivity of 15.3 to 17.3 by axis.", "Only the nearest neighbours are listed, so longer bonds may be left out.", "The remaining notes are on the crystal's structure and ground state.", "Without spin–orbit coupling, a narrow gap in r²SCAN+rVV10 of a compound of Sb, Te, Hg or Tl can be too wide as well as too narrow."], "caution": "Some of these results are doubtful; see the notes after them.", "structure": {"cell": {"a": 12.45, "b": 12.689, "c": 5.087}, "sites": [["Ba", "4g", 0.0289, 0.1734, 0], ["Ba", "4g", 0.1812, 0.5157, 0], ["Ba", "4h", 0.2445, 0.7391, 0.5], ["Sb", "4h", 0.0121, 0.3879, 0.5], ["Sb", "4h", 0.1121, 0.9785, 0.5], ["O", "4g", 0.2299, 0.1942, 0]], "relaxed_in": "r²SCAN+rVV10", "starting_structure": "a measured one from the Crystallography Open Database"}, "values": {"host_band_gap_eV": 0.95, "stable_charges": [1, 0], "further_charges_may_be_stable": true, "transition_levels": [{"charges": "+1/0", "above_valence_band_eV": null, "below_conduction_band_eV": null}], "formation_energy_with_fermi_level_at_valence_band_top_eV": {"+1": -0.47, "0": null}, "formation_energy_with_fermi_level_in_mid_gap_eV": 0.01, "growth_for_these_energies": {"favours_the_defect": "most", "chemical_potentials_from_elements_at_0_K_eV": {"F": -5.34, "O": -3.81}, "in_equilibrium_with": ["solid BaF₂ from the Materials Project", "solid Ba₅Sb₄ from the Materials Project"]}, "unpaired_electrons": {"+1": 0, "0": 1}}, "ground_state": {"method": "r²SCAN+rVV10", "program": "our DFT code", "energy_above_hull_meV_per_atom": 0, "magnetic_order": "none"}, "notes_on_the_results": {"notes": ["Aligned by the mean electrostatic potential, HSE06's valence-band top lies 0.20 eV below r²SCAN+rVV10's, and its conduction-band bottom 0.17 eV above r²SCAN+rVV10's, whose gap is 0.59 eV with the supercell's settings. These values leave out spin–orbit coupling, which narrows the ground state's gap by 0.05 eV. Unless it is said below, a deep level stays put while those edges move, so its depth changes by that edge's shift.", "The formation energies and levels are from single points in our DFT code with r²SCAN+rVV10, at the same k-point, on the structures that VASP relaxed: the perfect cell's and the defect's at a charge of +1, and also as the trapped electron distorts it. The elements' energies are our DFT code's too, as the chemical potentials are. The structures, the spins, the orbitals that decide which states count and the relaxation that follows a capture are VASP's. So are r²SCAN's own gap and band edges above.", "It isn't known whether the defect can turn negative.", "At a charge of +1, it has 4 Ba at 2.72 to 2.74 Å, where O had 4 Ba at 2.52 to 2.63 Å. At a charge of 0 the defect has the localised electron. It is shared by two Sb that were already bonded, and hold 27% of its orbital each. Their bond lengthens from 2.86 to 3.17 Å. The first Sb's 8 bonds to Ba, of 3.57 to 3.75 Å, change by between −0.15 and +0.01 Å.", "The following capture's numbers are only for information, and aren't settled, since the energy of one of its two charges isn't. At a charge of 0 the defect can capture a hole from the valence-band top, which frees 0.65 eV. The atoms then move, by 3.6 amu^½ Å in mass-weighted distance, and give 0.42 eV to phonons, so the emission peaks at 0.23 eV. Of that relaxation, 0.09 eV is the correction for the cell's size, mostly for the ions' polarisation beyond it. The motion and its forces are only those within the cell. By the forces that set off that motion, the phonons' mean energy is 18 meV, and so the Huang–Rhys factor is 23. That makes the band 0.21 eV wide at half its height in the cold, and 0.36 eV at 300 K. The two states' parabolas cross 0.03 eV up, which is the classical barrier to capture without light. Any error in HSE06's gap passes into these energies.", "At a charge of −1 the extra electrons spread widely from each of the search's usual starting structures that settled in PBEsol, whose conduction band lies too low. So four distorted starting structures were relaxed again at a k-point where that band lies 0.12 eV higher. None gave a settled structure with those electrons localised in the gap. A DX centre isn't ruled out.", "At a charge of 0 the electron is loosely trapped. In our tests such ones came out up to 1.1 eV deeper than in HSE06, so that charge's energy and levels aren't settled.", "These numbers aren't settled, and are only for information. With the Fermi level at the valence-band top, the formation energy came out at 0.18 eV at a charge of 0. A localised carrier's energy is from an orbital of the distorted cell without it, and moves with its band edge from r²SCAN to HSE06. Counted from the valence-band top, the runs put the level (+1/0) at 0.65 eV.", "F₂ and O₂ are taken as no richer than at 1000 K and 1 bar, and all else is at 0 K. With the Fermi level less than 0.47 eV above the valence-band top its energy is below zero, so it would form until it had pushed the Fermi level back."]}, "run_times": {"this_property": ["Our DFT code, r²SCAN single point (24 atoms, 12 k-points): 23 s on 4 vCPUs (AMD EPYC).", "Our DFT code, r²SCAN single point (24 atoms, 72 k-points): 17 s on 16 vCPUs (AMD EPYC).", "Our DFT code, r²SCAN single point with band energies, 4 runs (24 atoms, 32 k-points): from 22 s (bands at 34 k-points) to 46 s (bands at 67 k-points) on 16 vCPUs (AMD EPYC), summing to 1.9 min.", "Our DFT code, HSE06 single point with band energies (24 atoms, 8 k-points, bands at 4 k-points): 3.8 min on 32 vCPUs (AMD EPYC).", "Our DFT code, r²SCAN single point with band energies (24 atoms, 32 k-points, bands at 4 k-points): 16 s on 16 vCPUs (AMD EPYC).", "Our DFT code, r²SCAN DFPT Γ-point phonons, permittivity and Born charges with their ground state (24 atoms, 72 k-points, further k-points of its own for the field's response): 7.5 min on 16 vCPUs (AMD EPYC).", "pydefect, finite-size charge corrections, 20 runs: 2 to 5 s each on 4 vCPUs, summing to 61 s.", "Our DFT code, r²SCAN+rVV10 single point, 3 runs (48 atoms, 1 k-point): from 56 s to 91 s (both of those: charged cell) on 4 vCPUs (Intel Xeon), summing to 3.5 min.", "Our DFT code, r²SCAN+rVV10 single point with band energies, 2 runs (24 atoms, 32 k-points): 1.7 min (bands at 12 k-points) and 1.9 min (bands at 4 k-points) on 4 vCPUs (Intel Xeon).", "Its runs, timed or not, include those on the perfect crystal, and any on an element, but not those behind its hull of competing phases."]}}